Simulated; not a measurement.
{"formula": "ThTcAsN", "space_group": "P4/nmm", "property": "Bader charges", "method": {"name": "r²SCAN, with Bader's analysis of the density", "program": "our DFT code", "known_error": "In our tests on over 100 crystals, our DFT code's and VASP's mean charges of an element differed by 0.01 e in the median, and by about 0.3 e at most, in perchlorates, where our DFT code's match a calculation with all the electrons."}, "notes": ["A Bader charge is not an oxidation state: in a salt it's usually smaller, and in an alloy it also counts how the atoms share the space.", "Our own script averages the atoms' charges, and gives any maximum of the density on a bond between two like atoms of a non-metal or metalloid to those atoms.", "Electrons between the atoms, as in an electride, count as an atom's unless the density has a maximum there.", "The values leave out spin–orbit coupling.", "The remaining notes are on the crystal's structure and ground state.", "r²SCAN can give a metal moments that are too large, or that the real one lacks, and can choose the wrong order."], "caution": "The crystal's structure or ground state is in some doubt; see the notes after the results.", "values": {"mean_charges_e": {"Th": 2.35, "Tc": 0.14, "As": -0.78, "N": -1.71}, "mean_basin_volumes_Å3": {"Th": 19.8, "Tc": 18.0, "As": 22.2, "N": 13.4}}, "structure": {"origin_choice": 2, "cell": {"a": 4.05, "c": 8.948}, "sites": [["Th", "2c", 0.25, 0.25, 0.3698], ["Tc", "2a", 0.75, 0.25, 0], ["As", "2c", 0.25, 0.25, 0.835], ["N", "2b", 0.75, 0.25, 0.5]], "relaxed_in": "r²SCAN", "starting_structure": "a calculated one from the Alexandria database"}, "ground_state": {"method": "r²SCAN", "program": "our DFT code", "energy_above_hull_meV_per_atom": 0, "magnetic_order": "ferromagnetic", "kind_of_order_is_decided_in_this_method": false}, "notes_on_the_results": {"notes": ["The remaining notes are on the crystal's structure and ground state.", "The magnetic order is undecided, since the lowest states are too close to rank with confidence."]}, "run_times": {"this_property": ["Our DFT code, r²SCAN single point with Bader charges (8 atoms, 576 k-points, spin-polarised): 98 s on 4 vCPUs (Intel Xeon)."]}}